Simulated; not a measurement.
{"title": "First ligand exchange, on α-cristobalite SiO₂(101) with 4.9 single silanols per nm²: Si(nPr)(OMe)₃ binds at O–H and loses OMe as MeOH", "sort": "first ligand exchange", "process": "Steps of this sort occur in an inhibitor's adsorption for area-selective deposition. These molecules and this surface are one of many combinations that were calculated for comparison, and need not be a working process.", "equation": "O–H* + Si(nPr)(OMe)₃ → O–Si(nPr)(OMe)₂* + MeOH", "notation": "A star marks what is bound to the surface. nPr is propyl and OMe is methoxo.", "surface": "α-cristobalite SiO₂(101) with 4.9 single silanols per nm²", "molecules": ["Si(nPr)(OMe)₃, trimethoxy(propyl)silane", "MeOH, methanol"], "series": [{"series": "on several surfaces: Si(nPr)(OMe)₃ binds at X–H and loses OMe as MeOH", "what_changes": "the surface", "here": "α-cristobalite SiO₂(101) with 4.9 single silanols per nm²"}, {"series": "on α-cristobalite SiO₂(101) with 4.9 single silanols per nm²: Si(nPr)L₃ binds at O–H and loses L as HL", "what_changes": "the ligand L", "here": "OMe"}, {"series": "on α-cristobalite SiO₂(101) with 4.9 single silanols per nm²: a precursor of Si binds at O–H and loses OMe as MeOH", "what_changes": "the rest of the precursor", "here": "Si(nPr)(OMe)₃"}, {"series": "on α-cristobalite SiO₂(101) with 4.9 single silanols per nm²: Si(nPr)(OMe)₃ binds at O–H and loses L as HL", "what_changes": "which ligand L reacts", "here": "OMe"}], "method": {"slab": "The slab was cut from the bulk crystal, with two sheets of tetrahedra. Its lowest layers are held at the bulk's places, and their cut bonds are capped with H. Its top was annealed with the learned potential PET-MAD-S 1.6, and r²SCAN+rVV10 then chose among several forms. The cell has r²SCAN+rVV10's own lattice constants. For this record DFT relaxed all but the 40 held atoms of the slab's 112 (Si₃₂H₁₆O₆₄), in a periodic cell of 12.86 by 12.86 Å at 99° (1.63 nm²) that is 27.5 Å high.", "dft": "Plane-wave PAW DFT in our DFT code, with a cutoff of 540 eV (around which the plane waves fade out), the Γ point alone, Gaussian smearing of 0.01 eV and a dipole correction. Each gas is one molecule in a box, at the same cutoff. Structures were converged on r²SCAN+rVV10's own forces, to 0.03 eV/Å unless a doubt says otherwise, by our optimiser, in which a learned potential only chooses the next point. Each energy is then a single point with a search for lower electronic states, magnetic ones included. The values in HSE06-D3(BJ), rev-vdW-DF2, RPBE and ωB97M-V are such single points on r²SCAN+rVV10's structures, and not those methods' own minima or saddles. RPBE has no dispersion term, so can put a state that dispersion binds, as it does a large adsorbed molecule, far too high. The values on a finer k-mesh are single points on the same structures. VASP 6.6.1 repeated r²SCAN+rVV10's single points, with its own PAW datasets and a cutoff of 600 eV.", "search": "Paths were searched with the potential PET-MAD (PET-MAD-S 1.6, learned from r²SCAN without spin), with D3(BJ) added. From 8 choices of reacting atoms it relaxed 224 poses with the bonds half made, tried to climb from 32 of them to saddles, and drove the bonds from 20 other starts, and found 51 paths, repeats included. The choices were of these sorts: at an OH bonded to one Si, with that group's own hydrogen; at an OH bonded to one Si, whose proton is passed on by an OH bonded to one Si. A second learned potential made 192 further searches for saddles and relaxed 200 poses of the adsorbed gas. The path that is given began as the second potential's proposal. 10 of the lowest paths were then tried in DFT. The record gives one that runs downhill from the gas if there is one, and otherwise the lowest, preferring those without side reactions. Each saddle has a negative curvature in DFT, and was followed down on both sides. A lower path, or another reaction altogether, may exist. Any barrier between the gas and the path's start wasn't searched for in DFT.", "zero_point_terms": "They are harmonic, from the vibrations of 17 atoms at and around the reacting bonds, with all the others held. Each is for r²SCAN+rVV10's own states, and needn't suit a method whose value is between others. None is given for a value whose free molecule isn't wholly among those atoms.", "warnings": "The optimiser's points go through the program's interface for dynamics, which can warn of a trajectory's energy whenever the search jumps to an unrelated structure. A real change of electronic state at a given structure shows against its single point, and is then listed as a doubt."}, "known_errors": ["This sort of step missed our check against measurements. Against 4 measured apparent activation energies, of silanes with silica's OH and of water with Al–CH₃, with zero-point terms added, r²SCAN+rVV10 was off by 0.27 eV on average (31% of their mean size), and too low in 2. On the same structures the error was 0.26 eV (30%) in HSE06-D3(BJ), 0.28 eV (33%) in rev-vdW-DF2, 0.48 eV (56%) in RPBE. Of 5 differences over 0.3 eV between those cases, r²SCAN+rVV10 had the right sign in 3, and was off by 0.45 eV (55%) on average. One reference was measured in supercritical CO₂, and one is our slope through two measured rates. No barrier of a metal precursor, or on a nitride, was checked. As a rough test of energies, one molecule's ligand exchanges in r²SCAN+rVV10 released this share of a whole cycle's measured heat, which includes the film's condensation: 72% for Al₂O₃.", "In 97 random steps of this kind, searched with one potential, a second search with twice the tries found a path more than 0.1 eV lower, or one with no barrier, in 16, where barriers averaged 0.9 eV. Three slower ones hadn't ended, and neither search can find a mechanism that wasn't among its routes.", "On our structures, mostly of non-metals, VASP's single points repeated 133 of r²SCAN+rVV10's barriers to 0.008 eV on average (1% of their mean size), and 159 reaction energies to 0.012 eV (1%). A finer k-mesh moved such values by under 0.01 eV on average (under 1%), and by 0.17 eV at most.", "Energies are electronic ones, extrapolated to no smearing, with no zero-point, thermal or entropy terms and no spin–orbit coupling. They hold for this slab and coverage, and the slab's size wasn't varied for this case."], "doubts": ["Some of these results are doubtful; see the notes after them."], "reacting_bonds": {"site_and_mechanism": "at an OH bonded to one Si, whose proton is passed on by an OH bonded to one Si", "bonds_to_form": ["H101–O125", "Si113–O105", "H109–O97"], "bonds_to_break": ["O97–H101", "Si113–O125", "O105–H109"]}, "outcome": "One saddle was found on the path.", "values": [{"quantity": "barrier", "definition": "The energy of the saddle less that of the adsorbed complex. The path itself starts 0.81 eV above the latter, and no barrier between those two was calculated.", "eV": {"r²SCAN+rVV10": 0.98, "HSE06-D3(BJ)": 1.09, "rev-vdW-DF2": 0.99, "RPBE": 1.85, "ωB97M-V": 1.11, "r²SCAN+rVV10 on a finer k-mesh": 0.98, "r²SCAN+rVV10 in VASP": 0.98}, "agreement": "The slab's 4 methods with dispersion span 0.13 eV, or 13% of r²SCAN+rVV10's value.", "zero_point_term_to_add_eV": {"r²SCAN+rVV10": -0.14}}, {"quantity": "saddle's energy from the gas", "definition": "The energy of the saddle less that of the reactants apart. It's negative where the saddle lies below the gas's level.", "eV": {"r²SCAN+rVV10": -0.1, "HSE06-D3(BJ)": -0.03, "rev-vdW-DF2": -0.01, "RPBE": 1.77, "ωB97M-V": 0.05, "r²SCAN+rVV10 on a finer k-mesh": -0.1, "r²SCAN+rVV10 in VASP": -0.12}, "agreement": "The slab's 4 methods with dispersion disagree on the sign, and span 0.15 eV. RPBE, without dispersion, has the opposite sign to r²SCAN+rVV10."}, {"quantity": "reverse barrier", "definition": "The energy of the saddle less that of the path's end.", "eV": {"r²SCAN+rVV10": 1.11, "HSE06-D3(BJ)": 1.27, "rev-vdW-DF2": 1.08, "RPBE": 1.84, "ωB97M-V": 1.28, "r²SCAN+rVV10 on a finer k-mesh": 1.11, "r²SCAN+rVV10 in VASP": 1.11}, "agreement": "The slab's 4 methods with dispersion span 0.20 eV, or 18% of r²SCAN+rVV10's value.", "zero_point_term_to_add_eV": {"r²SCAN+rVV10": -0.14}}, {"quantity": "adsorption energy", "definition": "The energy of the adsorbed complex less that of the reactants apart. It's negative where the gas binds, before it reacts. Only places near the reacting sites were searched.", "eV": {"r²SCAN+rVV10": -1.08, "HSE06-D3(BJ)": -1.12, "rev-vdW-DF2": -1.0, "RPBE": -0.08, "ωB97M-V": -1.06, "r²SCAN+rVV10 on a finer k-mesh": -1.08, "r²SCAN+rVV10 in VASP": -1.11}, "agreement": "The slab's 4 methods with dispersion agree on the sign, and span 0.12 eV, or 11% of r²SCAN+rVV10's value. RPBE, without dispersion, has the same sign as r²SCAN+rVV10."}, {"quantity": "reaction energy", "definition": "The energy of the products apart less that of the reactants apart. It's negative where the step releases energy. The surface after was relaxed from this path's end, and may not be in its lowest form.", "eV": {"r²SCAN+rVV10": -0.79, "HSE06-D3(BJ)": -0.91, "rev-vdW-DF2": -0.71, "RPBE": -0.11, "ωB97M-V": -0.82, "r²SCAN+rVV10 on a finer k-mesh": -0.79, "r²SCAN+rVV10 in VASP": -0.8}, "agreement": "The slab's 4 methods with dispersion agree on the sign, and span 0.20 eV, or 25% of r²SCAN+rVV10's value. RPBE, without dispersion, has the same sign as r²SCAN+rVV10."}, {"quantity": "reaction energy to the lowest product found", "definition": "The same equation's energy, to the lowest product of a separate search over sites and conformers, which a learned potential proposed and DFT relaxed. No path to that product was calculated. This case's series take this value. Its route or site, before it relaxed: at an OH bonded to one Si, with that group's own hydrogen. In it O98 is bonded to Si74 and Si113; Si113 is bonded to O98, O135, O130 and C116. It's the lower of the two in r²SCAN+rVV10, but in RPBE the product of the plain reaction energy lies lower.", "eV": {"r²SCAN+rVV10": -0.96, "HSE06-D3(BJ)": -1.07, "rev-vdW-DF2": -0.87, "RPBE": 0.0, "ωB97M-V": -1.0, "r²SCAN+rVV10 on a finer k-mesh": -0.96, "r²SCAN+rVV10 in VASP": -0.98}, "agreement": "The slab's 4 methods with dispersion agree on the sign, and span 0.20 eV, or 21% of r²SCAN+rVV10's value."}, {"quantity": "reaction energy before anything leaves", "definition": "The energy of the path's end less that of the reactants apart.", "eV": {"r²SCAN+rVV10": -1.21, "HSE06-D3(BJ)": -1.3, "rev-vdW-DF2": -1.09, "RPBE": -0.07, "ωB97M-V": -1.23, "r²SCAN+rVV10 on a finer k-mesh": -1.21, "r²SCAN+rVV10 in VASP": -1.23}, "agreement": "The slab's 4 methods with dispersion agree on the sign, and span 0.21 eV, or 17% of r²SCAN+rVV10's value. RPBE, without dispersion, has the same sign as r²SCAN+rVV10."}, {"quantity": "desorption energy of what leaves", "definition": "The energy of the products apart less that of the path's end. It includes the surface's relaxation afterwards, and no barrier to it was searched for.", "eV": {"r²SCAN+rVV10": 0.42, "HSE06-D3(BJ)": 0.4, "rev-vdW-DF2": 0.38, "RPBE": -0.04, "ωB97M-V": 0.41, "r²SCAN+rVV10 on a finer k-mesh": 0.42, "r²SCAN+rVV10 in VASP": 0.43}, "agreement": "The slab's 4 methods with dispersion agree on the sign, and span 0.04 eV, or 10% of r²SCAN+rVV10's value. RPBE, without dispersion, has the opposite sign to r²SCAN+rVV10.", "zero_point_term_to_add_eV": {"r²SCAN+rVV10": -0.05}}], "rate_constants": {"about": "log₁₀ of rates in s⁻¹ over one saddle at one site, by harmonic transition-state theory. Each takes its method's energies, and r²SCAN+rVV10's quantum vibrations of the atoms that the zero-point terms cover, with those under 50 cm⁻¹ raised to that. The spread is that of the methods with dispersion. It isn't the whole error, since tunnelling, other paths, anharmonic motion and the other atoms' entropy are left out. None is given where a barrier is too low for the theory, or from a molecule that the method binds by under 3kT. They haven't been checked against measurements, and aren't rates of growth or etching.", "tables": [{"of": "From the adsorbed complex over the saddle. The molecule can desorb instead, so this doesn't rank gases by how readily they react.", "rates": [{"celsius": 100, "log10_per_second": {"r²SCAN+rVV10": 1.0, "HSE06-D3(BJ)": -0.5, "rev-vdW-DF2": 0.9, "RPBE": null, "ωB97M-V": -0.8}, "spread_in_decades": 1.8}, {"celsius": 200, "log10_per_second": {"r²SCAN+rVV10": 3.4, "HSE06-D3(BJ)": 2.1, "rev-vdW-DF2": 3.2, "RPBE": null, "ωB97M-V": 1.9}, "spread_in_decades": 1.5}, {"celsius": 300, "log10_per_second": {"r²SCAN+rVV10": 4.9, "HSE06-D3(BJ)": 3.9, "rev-vdW-DF2": 4.8, "RPBE": null, "ωB97M-V": 3.7}, "spread_in_decades": 1.2}, {"celsius": 400, "log10_per_second": {"r²SCAN+rVV10": 5.9, "HSE06-D3(BJ)": 5.1, "rev-vdW-DF2": 5.8, "RPBE": null, "ωB97M-V": 4.9}, "spread_in_decades": 1.0}]}, {"of": "Backwards from the path's end over the saddle. The molecule can desorb instead, so this doesn't rank gases by how readily they react.", "rates": [{"celsius": 100, "log10_per_second": {"r²SCAN+rVV10": -1.6, "HSE06-D3(BJ)": -3.9, "rev-vdW-DF2": -1.3, "RPBE": null, "ωB97M-V": -4.0}, "spread_in_decades": 2.7}, {"celsius": 200, "log10_per_second": {"r²SCAN+rVV10": 1.0, "HSE06-D3(BJ)": -0.8, "rev-vdW-DF2": 1.3, "RPBE": null, "ωB97M-V": -0.8}, "spread_in_decades": 2.1}, {"celsius": 300, "log10_per_second": {"r²SCAN+rVV10": 2.7, "HSE06-D3(BJ)": 1.2, "rev-vdW-DF2": 2.9, "RPBE": null, "ωB97M-V": 1.2}, "spread_in_decades": 1.7}, {"celsius": 400, "log10_per_second": {"r²SCAN+rVV10": 3.9, "HSE06-D3(BJ)": 2.6, "rev-vdW-DF2": 4.1, "RPBE": null, "ωB97M-V": 2.6}, "spread_in_decades": 1.5}]}]}, "states": {"about": "All of these are r²SCAN+rVV10's, unless a key names another method. An atom's number is its place in the cell, and a bonded neighbour is any atom within about 1.3 times the sum of the covalent radii, which at a saddle can be a mere contact. Energies count from the surface before the step, with any arriving gas far away. An imaginary wavenumber is from DFT's curvature along a direction that the optimiser's model gave, so its size is a lower limit. Stiff vibrations are the harmonic ones above 1300 cm⁻¹, of the atoms around the reacting bonds alone. A slab's gap and edges are those of the whole thin slab at its k-points, surface states and underside included, so they aren't the material's own. Where a molecule has no bound empty level, its LUMO is a state of its box. The dipole is the whole cell's, and is positive where its positive end is on top.", "in_order": [{"state": "the surface before the step", "is": "a minimum", "lengths_Å": {"H109–O97": 2.55, "O97–H101": 0.97, "O105–H109": 0.96}, "stiff_vibrations_per_cm": [3722, 3802], "bonded_neighbours_Å": {"O97": "H101 0.97, Si73 1.63", "H101": "O97 0.97", "O105": "H109 0.96, Si81 1.63", "H109": "O105 0.96"}, "bader_charges_e": {"O97": -1.46, "H101": 0.62, "O105": -1.45, "H109": 0.62}, "gap_eV": {"r²SCAN+rVV10": 6.72, "HSE06-D3(BJ)": 7.77}, "band_edges_from_the_vacuum_eV": {"r²SCAN+rVV10": {"highest_filled": -8.31, "lowest_empty": -1.59}, "HSE06-D3(BJ)": {"highest_filled": -9.17, "lowest_empty": -1.4}}, "dipole_e_Å": -0.08}, {"state": "the arriving gas", "is": "a molecule of SiC₆H₁₆O₃", "lengths_Å": {"Si113–O125": 1.64}, "bonded_neighbours_Å": {"Si113": "O135 1.63, O130 1.63, O125 1.64, C116 1.85", "O125": "C124 1.42, Si113 1.64"}, "bader_charges_e": {"Si113": 3.23, "O125": -1.42}, "homo_lumo_gap_eV": {"r²SCAN+rVV10": 6.5, "HSE06-D3(BJ)": 6.95}}, {"state": "the adsorbed complex", "is": "a minimum off the path, the lowest that was found with the gas whole, which may lie at another site", "energy_eV": -1.08, "lengths_Å": {"Si113–O125": 1.67, "O125–H102": 1.73, "O130–H110": 1.76}, "bonded_neighbours_Å": {"H102": "O98 0.97", "H110": "O106 0.98", "Si113": "O135 1.62, O130 1.64, O125 1.67, C116 1.84", "O125": "C124 1.44, Si113 1.67", "O130": "C129 1.44, Si113 1.64"}, "bader_charges_e": {"H102": 0.64, "H110": 0.65, "Si113": 3.22, "O125": -1.4, "O130": -1.42, "sum over the atoms from the gas": 0.09}, "gap_eV": {"r²SCAN+rVV10": 6.33, "HSE06-D3(BJ)": 7.2}, "dipole_e_Å": 0.58}, {"state": "the path's start", "is": "a minimum", "energy_eV": -0.27, "lengths_Å": {"H101–O125": 1.91, "Si113–O105": 1.73, "H109–O97": 1.57, "O97–H101": 0.97, "Si113–O125": 1.71, "O105–H109": 1.01}, "other_bonds_since_the_reactants": "Si81–O135 formed"}, {"state": "the saddle", "is": "a saddle", "energy_eV": -0.1, "lengths_Å": {"H101–O125": 1.21, "Si113–O105": 1.71, "H109–O97": 1.31, "O97–H101": 1.19, "Si113–O125": 1.82, "O105–H109": 1.12}, "angles_deg": {"O97–H101–O125": 157, "Si113–O125–H101": 117, "O125–Si113–O105": 85, "H109–O105–Si113": 118, "H101–O97–H109": 80, "O105–H109–O97": 161}, "imaginary_wavenumber_per_cm": 835, "bonded_neighbours_Å": {"O97": "H101 1.19, Si73 1.62", "H101": "O97 1.19, O125 1.21", "O105": "H109 1.12, Si113 1.71, Si81 1.76", "H109": "O105 1.12", "Si113": "O130 1.66, O105 1.71, O125 1.82, O135 1.86, C116 1.86", "O125": "H101 1.21, C124 1.42, Si113 1.82"}, "bader_charges_e": {"O97": -1.51, "H101": 0.66, "O105": -1.57, "H109": 0.66, "Si113": 3.22, "O125": -1.34}, "gap_eV": {"r²SCAN+rVV10": 6.02, "HSE06-D3(BJ)": 6.83}, "dipole_e_Å": 0.8, "other_bonds_since_the_reactants": "Si81–O135 formed"}, {"state": "the path's end", "is": "a minimum", "energy_eV": -1.21, "lengths_Å": {"H101–O125": 0.96, "Si113–O105": 1.63, "H109–O97": 0.97, "O97–H101": 2.01, "Si113–O125": 4.47, "O105–H109": 2.55}, "bonded_neighbours_Å": {"O97": "H109 0.97, Si73 1.64", "H101": "O125 0.96", "O105": "Si81 1.62, Si113 1.63", "H109": "O97 0.97", "Si113": "O105 1.63, O135 1.64, O130 1.64, C116 1.85", "O125": "H101 0.96, C124 1.42"}, "bader_charges_e": {"O97": -1.45, "H101": 0.59, "O105": -1.68, "H109": 0.62, "Si113": 3.22, "O125": -1.15}, "gap_eV": {"r²SCAN+rVV10": 5.06, "HSE06-D3(BJ)": 6.19}, "dipole_e_Å": 0.24}, {"state": "the surface after the step", "is": "a minimum", "lengths_Å": {"Si113–O105": 1.63, "H109–O97": 0.96, "O105–H109": 2.79}, "stiff_vibrations_per_cm": [1436, 3006, 3047, 3822], "bonded_neighbours_Å": {"O97": "H109 0.96, Si73 1.63", "O105": "Si81 1.62, Si113 1.63", "H109": "O97 0.96", "Si113": "O105 1.63, O135 1.64, O130 1.65, C116 1.85"}, "bader_charges_e": {"O97": -1.44, "O105": -1.68, "H109": 0.61, "Si113": 3.22}, "gap_eV": {"r²SCAN+rVV10": 6.25, "HSE06-D3(BJ)": 7.12}, "band_edges_from_the_vacuum_eV": {"r²SCAN+rVV10": {"highest_filled": -7.12, "lowest_empty": -0.88}, "HSE06-D3(BJ)": {"highest_filled": -7.85, "lowest_empty": -0.73}}, "dipole_e_Å": 0.55}, {"state": "the leaving gas", "is": "a molecule of CH₄O", "lengths_Å": {"H101–O125": 0.96}, "stiff_vibrations_per_cm": [1376, 1475, 1495, 1508, 2989, 3037, 3113, 3832], "bonded_neighbours_Å": {"H101": "O125 0.96", "O125": "H101 0.96, C124 1.42"}, "bader_charges_e": {"H101": 0.56, "O125": -1.11}, "homo_lumo_gap_eV": {"r²SCAN+rVV10": 6.43, "HSE06-D3(BJ)": 7.07}}]}, "structures": {"about": "Positions in Å of the reacting groups and the atoms that hold them, with the vacuum along +z. The slab is periodic in its plane, so two bonded atoms may be printed a cell apart. The minima and saddles are r²SCAN+rVV10's.", "the path's start": "Si73 4.91 7.45 12.31; Si81 5.06 12.21 12.99; O97 5.11 8.26 13.72; H101 4.67 8.17 14.58; O105 4.89 10.78 14.04; H109 4.99 9.82 13.77; Si113 4.51 11.16 15.69; C114 7.95 11.59 15.61; C115 7.17 10.94 16.74; C116 5.78 11.57 16.99; H117 8.95 11.15 15.53; H118 7.47 11.46 14.64; H119 8.07 12.67 15.78; H120 7.05 9.87 16.53; H121 7.75 11.01 17.66; H122 5.39 11.19 17.94; H123 5.90 12.65 17.11; C124 3.71 8.97 17.11; O125 4.33 9.47 15.94; H126 4.13 9.42 18.02; H127 3.90 7.89 17.16; H128 2.63 9.14 17.10; C129 2.43 12.76 16.49; O130 2.92 11.52 15.98; H131 2.57 13.57 15.77; H132 1.36 12.64 16.68; H133 2.93 13.02 17.43; C134 5.03 14.17 15.06; O135 4.81 12.82 14.68; H136 4.72 14.31 16.09; H137 6.09 14.42 14.96; H138 4.44 14.83 14.41", "the saddle": "Si73 4.89 7.51 12.35; Si81 5.06 12.16 12.94; O97 5.01 8.33 13.74; H101 4.63 8.61 14.83; O105 4.92 10.72 13.94; H109 5.00 9.64 13.66; Si113 4.57 11.10 15.56; C114 8.00 11.58 15.56; C115 7.22 10.77 16.58; C116 5.83 11.34 16.91; H117 9.00 11.17 15.41; H118 7.51 11.60 14.59; H119 8.12 12.62 15.89; H120 7.13 9.74 16.22; H121 7.80 10.71 17.51; H122 5.44 10.84 17.80; H123 5.93 12.40 17.17; C124 3.64 8.69 16.83; O125 4.40 9.31 15.79; H126 3.81 9.22 17.77; H127 3.98 7.66 16.94; H128 2.58 8.71 16.60; C129 2.42 12.52 16.50; O130 2.97 11.32 15.95; H131 2.52 13.36 15.81; H132 1.37 12.34 16.70; H133 2.92 12.77 17.45; C134 5.00 14.07 15.15; O135 4.79 12.73 14.70; H136 4.70 14.16 16.19; H137 6.06 14.32 15.06; H138 4.41 14.75 14.54", "the path's end": "Si73 4.93 7.43 12.36; Si81 5.10 12.26 12.75; O97 5.07 8.07 13.86; H101 4.44 7.58 15.71; O105 4.90 11.55 14.18; H109 4.87 9.01 13.97; Si113 4.24 11.89 15.64; C114 7.76 11.52 15.86; C115 6.68 10.80 16.65; C116 5.48 11.70 16.99; H117 8.59 10.85 15.64; H118 7.39 11.91 14.91; H119 8.15 12.37 16.43; H120 6.34 9.92 16.09; H121 7.11 10.41 17.58; H122 4.94 11.30 17.85; H123 5.85 12.68 17.32; C124 2.54 7.26 15.73; O125 3.77 7.52 16.40; H126 1.78 7.12 16.49; H127 2.59 6.35 15.12; H128 2.25 8.10 15.09; C129 2.34 10.47 16.97; O130 3.02 10.79 15.75; H131 2.30 11.34 17.63; H132 1.32 10.19 16.71; H133 2.84 9.64 17.45; C134 4.23 14.58 15.47; O135 3.50 13.36 15.60; H136 3.65 15.38 15.94; H137 5.21 14.52 15.96; H138 4.38 14.83 14.42"}, "notes_on_the_results": {"doubts": ["The path's start lies 0.81 eV above the adsorbed complex. No path up to it was converged, so a higher saddle may lie there. Or a much easier way may start from that complex."]}, "run_times": ["search for the step's paths with the learned potential PET-MAD and D3(BJ) (138 atoms): 4,483 s on 16 vCPUs (AMD EPYC).", "first guesses at the step's saddles with the learned potential PET-MAD and D3(BJ) (138 atoms): 552 s on 16 vCPUs (AMD EPYC).", "searches for saddles and their ends with a learned potential, and not DFT, 3 runs (138 atoms): 40 to 230 s each on one shared H100.", "relaxations with a learned potential, and not DFT, 2 runs (132 to 138 atoms): 39 s each on one shared H100.", "checks of the proposed structures with the learned potential PET-MAD and D3(BJ), 2 runs (138 atoms): 41 to 4,153 s each on 8 vCPUs (AMD EPYC, Intel Xeon).", "r²SCAN+rVV10 relaxation in our DFT code, with the learned potential PET-MAD choosing the steps, 11 runs (112 to 138 atoms): 40 to 98 s each on 16 vCPUs (AMD EPYC).", "r²SCAN+rVV10 single point in our DFT code, with a search for lower electronic states, 16 runs (112 to 138 atoms): 43 to 160 s each on 16 vCPUs (AMD EPYC, Intel Xeon).", "r²SCAN+rVV10 relaxation of a molecule in our DFT code, with the learned potential PET-MAD choosing the steps, 3 runs (6 to 26 atoms): 27 to 72 s each on 8 vCPUs (AMD EPYC).", "r²SCAN+rVV10 single point of a molecule in our DFT code, with a search for lower electronic states, 5 runs (6 to 26 atoms): 22 to 103 s each on 8 vCPUs (AMD EPYC, Intel Xeon).", "r²SCAN+rVV10 search for saddles and their ends in our DFT code, with the learned potential PET-MAD choosing the steps, 2 runs (138 atoms): 1,425 to 2,344 s each on 16 vCPUs (AMD EPYC).", "search for the lowest product with the learned potential PET-MAD and D3(BJ) (138 atoms): 911 s on 16 vCPUs (Intel Xeon).", "rev-vdW-DF2 single point in our DFT code, with a search for lower electronic states, 2 runs (112 to 132 atoms): 34 to 81 s each on 16 vCPUs (AMD EPYC).", "RPBE single point in our DFT code, with a search for lower electronic states, 2 runs (112 to 132 atoms): 29 to 50 s each on 16 vCPUs (AMD EPYC).", "HSE06-D3(BJ) single point in our DFT code, with a search for lower electronic states, 2 runs (112 to 132 atoms): 16 to 18 s each on one H200.", "ωB97M-V single point in our DFT code, with a search for lower electronic states, 2 runs (112 to 132 atoms): 25 to 29 s each on one H200.", "rev-vdW-DF2 single point of a molecule in our DFT code, with a search for lower electronic states, 2 runs (6 to 26 atoms): 23 to 43 s each on 8 vCPUs (AMD EPYC, Intel Xeon).", "RPBE single point of a molecule in our DFT code, with a search for lower electronic states, 2 runs (6 to 26 atoms): 14 to 32 s each on 8 vCPUs (AMD EPYC, Intel Xeon).", "HSE06-D3(BJ) single point of a molecule in our DFT code, with a search for lower electronic states (26 atoms): 15 s on one H200.", "ωB97M-V single point of a molecule in our DFT code, with a search for lower electronic states (26 atoms): 16 s on one H200.", "HSE06-D3(BJ) single point of a molecule in our DFT code, with a search for lower electronic states (6 atoms): 24 s on 8 vCPUs (Intel Xeon).", "ωB97M-V single point of a molecule in our DFT code, with a search for lower electronic states (6 atoms): 50 s on 8 vCPUs (AMD EPYC).", "rev-vdW-DF2 single points on 4 structures in our DFT code, with a search for lower electronic states (138 atoms): 230 s on 16 vCPUs (AMD EPYC).", "RPBE single points on 4 structures in our DFT code, with a search for lower electronic states (138 atoms): 162 s on 16 vCPUs (AMD EPYC).", "HSE06-D3(BJ) single points on 4 structures in our DFT code, with a search for lower electronic states (138 atoms): 65 s on one H200.", "ωB97M-V single points on 4 structures in our DFT code, with a search for lower electronic states (138 atoms): 99 s on one H200.", "r²SCAN+rVV10 single points on 4 structures in our DFT code, with a search for lower electronic states (138 atoms): 848 s on 16 vCPUs (Intel Xeon).", "r²SCAN+rVV10 force constants by finite differences in our DFT code, 5 runs (112 to 138 atoms): 359 to 1,126 s each on 16 vCPUs (AMD EPYC).", "r²SCAN+rVV10 force constants by finite differences in our DFT code, 2 runs (6 to 26 atoms): 142 to 977 s each on 8 vCPUs (AMD EPYC, Intel Xeon)."]}